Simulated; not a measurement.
{"formula": "TlHg6Se4Br5", "space_group": "I4/m", "property": "relaxed structure and formation energy", "method": {"name": "r²SCAN+rVV10", "program": "our DFT code"}, "notes": ["A learned potential took the relaxation's first steps, and DFT finished it. No distortion of lower symmetry was looked for, except any that an order of spins or orbitals brings, so the crystal may be unstable against one.", "The values with spin–orbit coupling rest on a further run, with no atom moved. All the others leave it out. In our tests on six compounds, our DFT code and VASP differed by 0.01 eV per atom on average in the coupling's effect on the formation energy.", "The hull is built from a list of measured and predicted phases of these elements, in the same method. Most of those were relaxed by a learned potential and then loosely by DFT, which in a few left the potential's cell as it was.", "Without spin–orbit coupling, which lowers free atoms of Tl, Pb, Bi and Po, the cohesive energy is too high.", "A label such as Hg1 counts that element's sites, in the structure's order.", "Our list of phases has no other structure of this formula, so none was compared.", "Without spin–orbit coupling, the gap in r²SCAN+rVV10 of a halide of Tl or Pb is typically about 10% too narrow."], "values": {"formation_energy_eV_per_atom": -0.504, "energy_above_hull_meV_per_atom": 1, "cohesive_energy_eV_per_atom": 2.07, "band_gap_eV": 2.03, "gap_is_direct": false, "least_direct_gap_eV": 2.17, "density_g_per_cm3": 7.65, "volume_Å3_per_atom": 28.81, "magnetic_order": "none", "formation_energy_with_spin_orbit_eV_per_atom": -0.493, "band_gap_with_spin_orbit_eV": 1.98, "least_direct_gap_with_spin_orbit_eV": 2.13, "dimensions_of_bonding": 3, "is_polar": false, "nearest_neighbours_Å": {"Hg–Se": 2.52, "Hg–Br": 2.87, "Tl–Br": 3.38}, "neighbours": {"Tl": "8 Br (4 at 3.38 and 4 at 3.62 Å) [TlBr₈ cube]", "Hg1": "2 Se at 2.53 Å (158° apart), 4 Br (2 at 2.87 to 3.16, 1 at 3.56 and 1 at 4.01 Å) and 4 Hg (2 at 3.60 and 2 at 3.75 Å) [2 more Se at 3.91 Å]", "Hg2": "2 Se at 2.52 and 2.53 Å (171° apart) and 4 Br at 3.08 to 3.52 Å", "Se": "3 Hg (1 at 2.52 and 2 at 2.53 Å)", "Br1": "12 Hg (8 at 3.52 and 4 at 4.01 Å)", "Br2": "8 Hg at 3.33 Å", "Br3": "4 Hg (2 at 3.08, 1 at 3.16 and 1 at 3.56 Å) and 2 Tl at 3.62 Å", "Br4": "3 Hg (1 at 2.87 and 2 at 3.09 Å) and 2 Tl at 3.38 Å"}, "lowest_mixture_of_other_formulas": [{"formula": "Hg3Se2Br2", "space_group": "C2/m", "share_of_atoms": 0.875, "formation_energy_eV_per_atom": -0.441, "structure_is_from": "the Materials Project"}, {"formula": "TlBr", "space_group": "Pm-3m", "share_of_atoms": 0.125, "formation_energy_eV_per_atom": -0.954, "structure_is_from": "the Materials Project"}], "energy_above_that_mixture_meV_per_atom": 1}, "structure": {"cell": {"a": 14.535, "c": 8.727}, "sites": [["Tl", "4d", 0, 0.5, 0.25], ["Hg", "8h", 0.1385, 0.2386, 0], ["Hg", "16i", 0.0396, 0.8229, 0.2667], ["Se", "16i", 0.1319, 0.2068, 0.2843], ["Br", "2a", 0, 0, 0], ["Br", "2b", 0, 0, 0.5], ["Br", "8h", 0.0662, 0.6873, 0], ["Br", "8h", 0.1653, 0.4342, 0]], "relaxed_in": "r²SCAN+rVV10", "before_relaxation": {"source": "a calculated one from the Materials Project", "space_group": "I4/m", "cell": {"a": 14.925, "c": 9.091}, "sites": [["Tl", "4d", 0, 0.5, 0.25], ["Hg", "8h", 0.1363, 0.2395, 0], ["Hg", "16i", 0.0394, 0.8236, 0.2622], ["Se", "16i", 0.1301, 0.2041, 0.2768], ["Br", "2a", 0, 0, 0], ["Br", "2b", 0, 0, 0.5], ["Br", "8h", 0.0669, 0.6875, 0], ["Br", "8h", 0.1685, 0.4301, 0]]}}, "notes_on_the_results": {"notes": ["Through its 8 Br, Tl shares faces with 2 Tl, edges with 8 Hg, and corners with 12 Hg. Through its 2 Se and 4 Br, Hg1 shares faces with 4 Hg, edges with 2 Tl and 2 Hg, and corners with 2 Tl and 7 Hg (Hg–Br–Hg 103 to 180°). Through its 2 Se and 4 Br, Hg2 shares faces with 4 Hg, edges with 1 Tl and 3 Hg, and corners with 2 Tl and 9 Hg (Hg–Br–Hg 103 to 180°).", "The formation energy is relative to hcp Tl, solid Hg, trigonal Se and solid Br₂.", "The relaxed crystal is itself among the listed phases, one from the Materials Project, and the Materials Project or the COD lists a sample in its space group.", "No moments survive from a start with parallel spins.", "The band gap is indirect, from the zone-boundary point k = (0.5, 0.5, 0) to Γ. The least direct gap lies at Γ. Here k is in the reciprocal axes of the conventional cell."], "on_the_method": {"known_error": "On compounds with a large volume per atom in our tests, it missed measured formation enthalpies by 0.06 eV per atom and volumes by 1.7% on average. Its competing phases and elements may have used any of our builds. Put on one zero, their energies agreed within 0.13 meV per atom in nine of ten, but about one magnetic run in fifty ended in another state."}}, "run_times": {"relaxation_and_ground_state": ["The learned potential PET-MAD, first guess at the structure, which DFT may not use (32 atoms): 15 s on 4 vCPUs (AMD EPYC).", "Our DFT code, r²SCAN+rVV10 single point, 2 runs (32 atoms, 3×3×3 k-mesh): 9 s and 12 s (spin-polarised) on 16 vCPUs (AMD EPYC).", "Our DFT code, r²SCAN+rVV10 relaxation, 2 runs (32 atoms): 19 s (45 k-points, 2 steps) and 22 s (3×3×3 k-mesh, 8 steps) on 16 vCPUs.", "Our DFT code, r²SCAN+rVV10 single point with band energies, 2 runs (32 atoms, 3×3×3 k-mesh): 22 s (bands at 23 k-points) and 26 s (bands at 39 k-points) on 16 vCPUs (AMD EPYC).", "Our DFT code, r²SCAN+rVV10+SOC single point with band energies (32 atoms, 3×3×3 k-mesh, bands at 8 k-points): 33 s on 16 vCPUs (AMD EPYC).", "Together these used 39 vCPU-minutes."]}}